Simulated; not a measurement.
{"formula": "C38H12F10N4", "space_group": "P-1", "property": "effective masses", "method": {"name": "r²SCAN+rVV10 without spin–orbit coupling or phonons, as the bare bands' conductivity masses, averaged over each edge's carriers at 300 K", "program": "The DFT code and BoltzTraP2 26.3.1", "known_error": "We have no test on crystals of molecules, whose masses depend strongly on the functional, and whose real carriers often hop as small polarons."}, "notes": ["A carrier's mass is the harmonic mean over directions.", "The distance to the next band is the least at one k-point, among the states within 0.1 eV of the edge.", "Values are capped at 50 mₑ. A heavier mass is only rough, and the interpolation's noise can make it far too light.", "Coordinates of k are in the reciprocal axes of the conventional cell."], "caution": "The crystal's structure or ground state is in some doubt; see the notes after the results.", "structure": {"cell": {"a": 6.646, "b": 8.174, "c": 13.058, "alpha": 81.39, "beta": 75.68, "gamma": 84.1}, "sites": [["C", "2i", -0.0026, 0.2204, 0.1872], ["C", "2i", 0.0087, 0.655, 0.3325], ["C", "2i", 0.0119, 0.7642, 0.4921], ["C", "2i", 0.0341, 0.3105, 0.0857], ["C", "2i", 0.0661, 0.0541, 0.2029], ["C", "2i", 0.0911, 0.3147, 0.5649], ["C", "2i", 0.1381, 0.236, 0.9964], ["C", "2i", 0.1748, 0.9781, 0.1149], ["C", "2i", 0.2071, 0.0702, 0.0119], ["C", "2i", 0.2098, 0.7008, 0.285], ["C", "2i", 0.2146, 0.8077, 0.4479], ["C", "2i", 0.2746, 0.8147, 0.0975], ["C", "2i", 0.3029, 0.6814, 0.171], ["C", "2i", 0.3116, 0.7747, 0.3453], ["C", "2i", 0.3495, 0.8286, 0.9822], ["C", "2i", 0.4046, 0.525, 0.1513], ["C", "2i", 0.4246, 0.3949, 0.2342], ["C", "2i", 0.4873, 0.7421, 0.8108], ["C", "2i", 0.4906, 0.4609, 0.0526], ["H", "2i", 0.0212, 0.56, 0.9225], ["H", "2i", 0.0324, -0.011, 0.2829], ["H", "2i", 0.0863, 0.7189, 0.7451], ["H", "2i", 0.167, 0.3029, 0.9164], ["H", "2i", 0.3763, 0.4028, 0.3184], ["H", "2i", 0.4464, 0.8658, 0.7775], ["N", "2i", 0.3129, 0.9757, 0.933], ["N", "2i", 0.4464, 0.705, 0.9204], ["F", "2i", 0.0843, 0.2019, 0.4105], ["F", "2i", 0.0957, 0.4167, 0.7219], ["F", "2i", 0.2841, 0.3598, 0.5209], ["F", "2i", 0.3115, 0.8837, 0.5034], ["F", "2i", 0.504, 0.8216, 0.3036]], "relaxed_in": "r²SCAN+rVV10", "starting_structure": "a measured one from the Crystallography Open Database"}, "values": {"electron_mass_mₑ": 2.1, "electron_masses_by_direction_mₑ": {"at 9° from the normal to the ac plane": 0.77, "at 5° from a": 7.6, "normal to the ab plane": "over 50"}, "electron_density_of_states_mass_mₑ": 5.6, "effective_density_of_conduction_states_at_300_K_per_cm3": 3.3e+20, "conduction_bottom_at": "near k = (0.35, 0.23, 0.37)", "distance_to_the_next_conduction_band_eV": 0.2, "hole_mass_mₑ": 1.8, "hole_masses_by_direction_mₑ": {"at 15° from [1−10]": 0.74, "at 20° from a": 3.3, "normal to the ab plane": "over 50"}, "hole_density_of_states_mass_mₑ": 3.1, "effective_density_of_valence_states_at_300_K_per_cm3": 1.4e+20, "valence_top_at": "zone-boundary point k = (0, 0.5, 0.5)", "distance_to_the_next_valence_band_eV": 0.3}, "ground_state": {"method": "r²SCAN+rVV10", "program": "dft", "energy_above_hull_meV_per_atom": 354, "magnetic_order": "none"}, "notes_on_the_results": {"notes": ["Electrons, whose edge lies at a point near k = (0.35, 0.23, 0.37): 0.77 mₑ at 9° from the normal to the ac plane, 7.62 at 5° from a and 830 normal to the ab plane, with a harmonic mean of 2.09. Their density-of-states mass, with all bands and valleys, is 5.60 mₑ. At the edge's own wavevector, the next band lies 0.49 eV higher. Among the states within 0.1 eV of the edge, that vertical distance falls to about 0.20 eV.", "Holes, whose edge lies at the zone-boundary point k = (0, 0.5, 0.5): 0.74 mₑ at 15° from [1−10], 3.26 at 20° from a and 25000 normal to the ab plane, with a harmonic mean of 1.81. Their density-of-states mass, with all bands and valleys, is 3.08 mₑ. At the edge's own wavevector, the next band lies 0.39 eV lower. Among the states within 0.1 eV of the edge, that vertical distance falls to about 0.30 eV.", "The remaining notes are on the crystal's structure and ground state.", "Its volume ends 5% smaller than in the measured structure from which it began. The calculation leaves out thermal and zero-point expansion.", "In our tests on crystals of molecules, so narrow a gap in r²SCAN+rVV10 was typically 25 to 40% narrower than HSE06's, which may itself be too narrow."]}, "run_times": {"this_property": ["r²SCAN+rVV10 single point with band energies, 6 runs (64 atoms, 18 k-points): from 10 s (bands at 1 k-point) to 2.0 min (bands at 320 k-points) on 16 vCPUs, summing to 6.2 min.", "BoltzTraP2, band interpolation and Boltzmann transport (64 atoms, 5 bands, 562 irreducible k-points): 5 s on 4 vCPUs (Intel Xeon).", "Together these used 1.7 vCPU-hours."]}}